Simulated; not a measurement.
{"formula": "Ca2CoTeO6", "space_group": "P2_1/c", "property": "phonon spectrum", "method": {"name": "harmonic phonons by finite displacements in r²SCAN+U", "program": "The DFT code for the forces and phonopy 4.13 for the interpolation, with our own scripts for the force constants and sums", "known_error": "In our tests of r²SCAN on magnetic insulators, mostly with a U, the highest optical frequency at Γ, without any longitudinal shift, was typically 1% from the measured one and at worst 35% (17 crystals), and the entropy, which lacks the spins' part, up to 22% too low (4)."}, "notes": ["The force constants are from frozen waves at 8 distinct wavevectors, on a superlattice that is at least 10 Å across.", "Its magnetic state has less symmetry than its space group, as has any distortion that comes with it, which can split modes, and where it makes two kinds of one named point, the softer is listed.", "The LO–TO splitting is from Born charges and ε∞ found by perturbation theory with PBEsol+U, on the crystal as relaxed in PBEsol+U, with a U of 3.32 eV on Co, so the longitudinal modes and the highest frequency are less sure than the rest.", "The optical frequencies at Γ are without the shift of the longitudinal modes.", "The sums over the modes are given whether or not the crystal survives to each temperature, and leave out anharmonicity, thermal expansion and the spins' part.", "An instability between the calculated wavevectors could be missed, as could a weak one to a uniform strain.", "The Debye temperature is that of a Debye spectrum with the same mean frequency, and can lie far from the usual one, which rests on the sound waves.", "The dispersion's lines are in the reciprocal axes of the conventional cell, and run from Γ up to the wave that doubles the primitive cell. A point with * is interpolated, which is least sure for the lowest branches, and can make a real mode imaginary. At ζ = 0 the longitudinal modes have their shift for that direction. The moments make some equivalent directions unlike. Each line is only one of those, and its indices don't say which.", "Wavevectors q are in the reciprocal axes of the conventional cell.", "The values leave out spin–orbit coupling.", "The remaining notes are on the crystal's structure and ground state.", "In our tests on oxides, the gap in r²SCAN with a U missed measured ones by 0.5 eV on average, and was about as often too wide as too narrow.", "r²SCAN+U can choose the wrong magnetic order, or give one to a crystal that really has none."], "values": {"has_imaginary_modes": false, "highest_frequency_cm-1": 730, "optical_frequencies_at_gamma_cm-1": [105, 126, 150, 152, 155, 160, 166, 171, 175, 186, 188, 196, 199, 208, 217, 218, 218, 223, 225, 238, 253, 254, 256, 260, 266, 287, 302, 307, 308, 319, 336, 366, 370, 381, 388, 399, 417, 420, 446, 448, 452, 455, 460, 472, 491, 557, 559, 566, 626, 627, 640, 641, 643, 644, 693, 700, 707], "highest_longitudinal_frequency_at_gamma_cm-1": 718, "frequencies_at_zone_boundary_cm-1": {"q = (0, 0, 1/2)": [75, 75, 86, 86, 126, 126, 142, 142, 163, 163, 178, 178, 190, 190, 197, 197, 206, 206, 217, 217, 238, 238, 245, 246, 263, 263, 271, 271, 297, 298, 306, 306, 329, 329, 364, 365, 389, 389, 419, 419, 441, 441, 460, 460, 463, 463, 490, 490, 562, 562, 595, 595, 627, 627, 642, 642, 704, 704, 718, 718], "q = (0, 1/2, 0)": [91, 91, 111, 111, 134, 134, 139, 139, 158, 158, 168, 168, 174, 174, 185, 185, 200, 200, 223, 223, 232, 233, 242, 242, 267, 267, 276, 276, 294, 294, 306, 306, 350, 350, 366, 366, 391, 391, 426, 426, 439, 439, 440, 440, 468, 468, 495, 495, 582, 582, 603, 603, 615, 615, 640, 640, 702, 702, 723, 723], "q = (0, 1/2, 1/2)": [93, 93, 105, 105, 106, 106, 136, 136, 158, 158, 160, 160, 197, 198, 210, 210, 214, 214, 218, 218, 233, 233, 241, 241, 255, 255, 279, 279, 291, 291, 309, 309, 342, 342, 367, 367, 394, 394, 417, 417, 424, 424, 451, 452, 483, 483, 484, 484, 599, 599, 604, 604, 606, 606, 616, 616, 704, 704, 730, 730], "q = (1/2, 0, 1/2)": [94, 94, 104, 104, 136, 136, 146, 146, 149, 149, 155, 155, 176, 176, 198, 198, 207, 207, 223, 223, 235, 236, 242, 242, 260, 260, 262, 262, 294, 294, 319, 319, 327, 327, 362, 362, 402, 402, 406, 406, 421, 421, 446, 446, 486, 486, 512, 512, 588, 588, 593, 593, 607, 607, 640, 640, 703, 703, 720, 720], "q = (1/2, 0, 0)": [101, 102, 105, 111, 116, 117, 123, 142, 147, 154, 160, 169, 189, 189, 201, 206, 208, 210, 212, 212, 232, 243, 245, 253, 254, 258, 261, 274, 277, 291, 308, 325, 327, 336, 356, 361, 401, 405, 405, 406, 415, 416, 447, 453, 494, 495, 497, 507, 592, 594, 602, 604, 607, 608, 610, 615, 705, 706, 725, 729], "q = (1/2, 1/2, 1/2)": [103, 103, 111, 111, 138, 138, 146, 146, 158, 158, 158, 158, 171, 171, 179, 179, 192, 192, 202, 202, 228, 228, 235, 236, 259, 259, 265, 265, 313, 313, 315, 315, 346, 346, 380, 380, 391, 391, 420, 420, 433, 433, 445, 445, 478, 478, 502, 502, 565, 565, 632, 633, 635, 635, 647, 647, 692, 693, 701, 702], "q = (1/2, 1/2, 0)": [114, 114, 119, 119, 134, 134, 137, 137, 142, 142, 154, 154, 168, 168, 183, 183, 192, 192, 223, 223, 227, 227, 236, 236, 257, 257, 276, 276, 303, 303, 332, 332, 347, 347, 368, 368, 389, 389, 411, 411, 435, 435, 443, 443, 488, 488, 495, 495, 594, 594, 594, 594, 636, 636, 638, 638, 700, 700, 708, 708]}, "dispersion_cm-1": {"(ζ, 0, 0)": {"ζ = 0": [0, 0, 0, 105, 128, 151, 152, 155, 160, 166, 171, 175, 186, 190, 196, 199, 213, 217, 218, 218, 225, 238, 253, 254, 256, 258, 260, 281, 287, 302, 307, 308, 319, 336, 366, 370, 381, 388, 403, 417, 446, 448, 452, 455, 460, 472, 491, 509, 557, 559, 566, 627, 627, 641, 641, 644, 693, 700, 707, 717], "ζ = 1/4*": [65, 66, 113, 115, 122, 130, 131, 147, 154, 162, 163, 167, 184, 184, 187, 201, 202, 207, 218, 219, 227, 238, 248, 255, 262, 266, 268, 276, 284, 297, 313, 314, 323, 332, 361, 365, 388, 396, 408, 416, 425, 426, 449, 453, 475, 488, 495, 511, 571, 576, 577, 619, 620, 624, 626, 632, 700, 706, 714, 725], "ζ = 1/2": [101, 102, 105, 111, 116, 117, 123, 142, 147, 154, 160, 169, 189, 189, 201, 206, 208, 210, 212, 212, 232, 243, 245, 253, 254, 258, 261, 274, 277, 291, 308, 325, 327, 336, 356, 361, 401, 405, 405, 406, 415, 416, 447, 453, 494, 495, 497, 507, 592, 594, 602, 604, 607, 608, 610, 615, 705, 706, 725, 729]}, "(0, ζ, 0)": {"ζ = 0": [0, 0, 0, 107, 126, 150, 154, 155, 160, 166, 171, 176, 186, 188, 196, 205, 208, 217, 218, 218, 223, 225, 242, 253, 256, 260, 266, 279, 294, 302, 307, 308, 319, 336, 369, 370, 388, 399, 417, 420, 438, 446, 448, 455, 460, 464, 472, 508, 557, 559, 566, 626, 640, 641, 643, 643, 693, 700, 707, 717], "ζ = 1/4*": [49, 61, 95, 109, 135, 138, 144, 147, 161, 163, 165, 174, 174, 184, 188, 193, 209, 210, 216, 220, 223, 238, 239, 249, 253, 266, 278, 280, 288, 302, 304, 310, 335, 345, 362, 368, 389, 399, 419, 428, 435, 438, 444, 451, 461, 468, 483, 504, 564, 575, 580, 610, 634, 635, 640, 641, 697, 704, 710, 722], "ζ = 1/2": [91, 91, 111, 111, 134, 134, 139, 139, 158, 158, 168, 168, 174, 174, 185, 185, 200, 200, 223, 223, 232, 233, 242, 242, 267, 267, 276, 276, 294, 294, 306, 306, 350, 350, 366, 366, 391, 391, 426, 426, 439, 439, 440, 440, 468, 468, 495, 495, 582, 582, 603, 603, 615, 615, 640, 640, 702, 702, 723, 723]}, "(0, 0, ζ)": {"ζ = 0": [0, 0, 0, 105, 131, 151, 152, 155, 160, 166, 171, 175, 186, 196, 199, 201, 209, 217, 218, 218, 225, 238, 253, 254, 256, 260, 264, 277, 287, 302, 308, 308, 319, 336, 366, 372, 381, 388, 417, 420, 446, 446, 452, 455, 460, 472, 481, 491, 557, 559, 566, 627, 628, 641, 643, 644, 693, 700, 707, 717], "ζ = 1/4*": [40, 45, 71, 99, 118, 135, 145, 153, 166, 175, 177, 182, 186, 189, 193, 201, 203, 209, 219, 220, 224, 239, 251, 255, 259, 264, 264, 274, 290, 303, 306, 307, 322, 334, 365, 368, 384, 390, 418, 420, 441, 446, 453, 458, 461, 469, 484, 491, 559, 565, 569, 625, 627, 628, 642, 643, 698, 706, 708, 719], "ζ = 1/2": [75, 75, 86, 86, 126, 126, 142, 142, 163, 163, 178, 178, 190, 190, 197, 197, 206, 206, 217, 217, 238, 238, 245, 246, 263, 263, 271, 271, 297, 298, 306, 306, 329, 329, 364, 365, 389, 389, 419, 419, 441, 441, 460, 460, 463, 463, 490, 490, 562, 562, 595, 595, 627, 627, 642, 642, 704, 704, 718, 718]}}, "density_of_states": {"bin_width_cm-1": 40, "percent_of_modes": [0, 1, 5, 10, 10, 10, 9, 7, 4, 6, 7, 5, 5, 0, 5, 8, 1, 5, 1]}, "mean_frequency_cm-1": 347, "mean_frequency_by_element_cm-1": {"Ca": 217, "Co": 200, "Te": 263, "O": 429}, "debye_temperature_of_the_mean_frequency_K": 666, "widest_gap_cm-1": 45, "branch_groups": [{"branches": 48, "range_cm-1": [0, 517], "kinetic_energy_percent": {"O": 51, "Ca": 25, "Co": 12, "Te": 11}}, {"branches": 8, "range_cm-1": [557, 647], "kinetic_energy_percent": {"O": 94}}, {"branches": 4, "range_cm-1": [692, 730], "kinetic_energy_percent": {"O": 94}}], "zero_point_energy_meV_per_atom": 64.6, "vibrational_free_energy_meV_per_atom": {"50 K": 64, "100 K": 63, "200 K": 55, "298 K": 39, "600 K": -47, "1000 K": -217}, "vibrational_entropy_J_per_K_mol_atoms": {"50 K": 0.8, "100 K": 4.2, "200 K": 12.2, "298 K": 19.2, "600 K": 34.3, "1000 K": 46.5}, "isochoric_heat_capacity_J_per_K_mol_atoms": {"50 K": 2.4, "100 K": 7.8, "200 K": 15.5, "298 K": 19.4, "600 K": 23.2, "1000 K": 24.3}, "isochoric_specific_heat_at_298_K_J_per_g_K": 0.534, "mean_on_site_force_constant_N_per_m": {"Ca": 129, "Co": 157, "Te": 752, "O": 203}, "rms_displacement_along_one_axis_at_298_K_Å": {"Ca": 0.081, "Co": 0.07, "Te": 0.054, "O": 0.083}, "rms_displacement_along_one_axis_at_0_K_Å": {"Ca": 0.048, "Co": 0.04, "Te": 0.028, "O": 0.056}, "rms_displacement_by_axis_at_298_K_Å": {"Ca": {"a": 0.081, "b": 0.078, "c": 0.084}, "Co": {"a": 0.07, "b": 0.072, "c": 0.068}, "Te": {"a": 0.055, "b": 0.054, "c": 0.055}, "O": {"a": 0.082, "b": 0.083, "c": 0.084}}}, "measured": ["Measured: highest zone-centre phonon 725 cm⁻¹ (powder, 295 K, unpolarised Raman scattering)."], "structure": {"cell": {"a": 5.45, "b": 5.613, "c": 9.418, "beta": 125.03}, "sites": [["Ca", "4e", 0.2348, 0.0548, 0.7487], ["Co", "2a", 0, 0, 0], ["Te", "2d", 0.5, 0, 0.5], ["O", "4e", 0.1676, 0.1914, 0.454], ["O", "4e", 0.2607, 0.7168, 0.4468], ["O", "4e", 0.3568, 0.0331, 0.2602]], "relaxed_in": "r²SCAN+U (U = 2.3 eV on Co)", "starting_structure": "a calculated one from the Materials Project"}, "ground_state": {"method": "r²SCAN+U", "program": "dft", "energy_above_hull_meV_per_atom": 0, "magnetic_order": "antiferromagnetic"}, "notes_on_the_results": {"notes": ["The zone's boundary is listed only where a wave doubles the cell. The softest mode there has 38% of its kinetic energy on Te, 27% on O, 21% on Ca and 14% on Co, and moves the atoms mostly along a.", "The forces are those of its calculated antiferromagnetic order at 0 K."]}, "run_times": {"this_property": ["r²SCAN+U single point, 289 runs (spin-polarised): from 38 s (40 atoms, 32 k-points) to 3.3 min (80 atoms, 16 k-points) on 16 vCPUs, summing to 6.4 h.", "PBEsol+U single point, 3 runs (40 atoms, spin-polarised): from 17 s (24 k-points) to 40 s (90 k-points) on 16 vCPUs (AMD EPYC), summing to 75 s.", "PBEsol+U search for the lowest filling of the orbitals (40 atoms, 8 k-points, spin-polarised, light settings): 3.0 min on 4 vCPUs (AMD EPYC).", "PBEsol+U relaxation (40 atoms, 24 k-points, spin-polarised, 6 steps): 32 s on 16 vCPUs (AMD EPYC).", "PBEsol+U single point with band energies, 2 runs (40 atoms, 90 k-points, spin-polarised): 42 s (bands at 15 k-points) and 2.0 min (bands at 112 k-points) on 16 vCPUs (AMD EPYC).", "PBEsol+U DFPT permittivity and Born charges with their ground state (40 atoms, 36 k-points, 4×4×4 k-mesh for the field's response in a reduced basis, spin-polarised): 16 min on 16 vCPUs (AMD EPYC).", "phonopy, phonon spectrum and thermal properties from given force constants (20 atoms): 11 s on 4 vCPUs (AMD EPYC).", "phonopy, phonon density of states from given force constants (20 atoms): 6 s on 4 vCPUs (AMD EPYC).", "phonopy, phonon dispersion from given force constants (20 atoms): 2 s on 4 vCPUs (AMD EPYC).", "Together these used 107 vCPU-hours."]}}